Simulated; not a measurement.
{"formula": "BaPd6In6", "space_group": "Immm", "property": "plasma frequency and Fermi velocity", "method": {"name": "r²SCAN", "program": "The DFT code and BoltzTraP2 26.3.1", "known_error": "In our tests on 28 metals, its plasma frequencies missed the measured ones by 13% in the median and were mostly too high, most of all in the magnets Fe and FeSn, at 1.7 and 2.6 times the measured."}, "notes": ["BoltzTraP2 interpolated the bands from 8092 irreducible k-points. The sums over the Fermi surface are at 300 K, without spin–orbit coupling. The plasma frequency is Drude's, unscreened. All electrons are taken to have one mean free path λ, which isn't calculated. Correlations that make electrons heavier are left out."], "values": {"plasma_frequency_eV": 3.79, "rms_fermi_velocity_1e5_m_per_s": 4.95, "resistivity_times_mean_free_path_1e-16_ohm_m2": 19.1, "lowest_plasma_frequency_eV": 2.7, "highest_plasma_frequency_eV": 5.13, "resistivity_times_mean_free_path_along_best_axis_1e-16_ohm_m2": 11.8, "resistivity_times_mean_free_path_along_worst_axis_1e-16_ohm_m2": 32.4}, "structure": {"cell": {"a": 5.656, "b": 9.27, "c": 9.842}, "sites": [["Ba", "2a", 0, 0, 0], ["Pd", "4h", 0, 0.2592, 0.5], ["Pd", "8k", 0.25, 0.25, 0.25], ["In", "4g", 0, 0.3438, 0], ["In", "4i", 0, 0, 0.3463], ["In", "4j", 0.5, 0, 0.1869]], "relaxed_in": "r²SCAN", "starting_structure": "a calculated one from the Alexandria database"}, "ground_state": {"method": "r²SCAN", "program": "dft", "energy_above_hull_meV_per_atom": 74, "magnetic_order": "none"}, "notes_on_the_results": {"notes": ["The plasma frequency is 5.13 eV along b, 3.08 along a and 2.70 along c, with a root mean square of 3.79. On their own k-mesh, these sums have 0.44 states per eV and atom at the Fermi level.", "The resistivity times λ is 11.8 × 10⁻¹⁶ Ω m² along b, 23.9 along a and 32.4 along c, with a harmonic mean of 19.1."]}, "run_times": {"this_property": ["r²SCAN single point with band energies, 20 runs (13 atoms, 180 k-points): from 23 s (bands at 145 k-points) to 2.1 min (bands at 1,012 k-points) on 16 vCPUs, summing to 16 min.", "BoltzTraP2, band interpolation and Boltzmann transport, 5 runs (13 atoms, 6 bands): from 4 s (59 irreducible k-points) to 44 s (2,702 irreducible k-points) on 4 vCPUs, summing to 73 s.", "BoltzTraP2, band interpolation and Boltzmann transport (13 atoms, 6 bands, 8,092 irreducible k-points): 3.9 min on 32 vCPUs (AMD EPYC).", "Together these used 6.3 vCPU-hours."]}}